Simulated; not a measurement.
{"formula": "YCoW2O8", "space_group": "P2", "property": "spontaneous polarisation and its reversal", "method": {"name": "r²SCAN+U (U = 2.3 eV on Co and 3 eV on W), with a search for a non-polar structure from which the Berry phase could be followed, at 0 K", "program": "The DFT code, with our own scripts for that search", "known_error": "The error of these figures isn't known, since our tests against measurement counted no such run."}, "notes": ["References were sought only in the cell of the crystal's magnetic order. An antipolar order that needs a larger cell wasn't tried, and could lie far lower, even below the crystal.", "The values leave out spin–orbit coupling.", "The remaining notes are on the crystal's structure and ground state.", "The gap in r²SCAN+U may be too narrow, but a U on Mo or W can also open a gap in a crystal that is really a metal.", "The magnetic orders were compared without spin–orbit coupling, which is strong on W, and can change which is lowest.", "r²SCAN+U can choose the wrong magnetic order, or give one to a crystal that really has none."], "caution": "Some of these results are doubtful; see the notes after them.", "structure": {"cell": {"a": 5.054, "b": 5.677, "c": 9.994, "beta": 95.08}, "sites": [["Y", "1a", 0, 0, 0], ["Y", "1d", 0.5, 0.4088, 0.5], ["Co", "1b", 0, 0.9807, 0.5], ["Co", "1c", 0.5, 0.3736, 0], ["W", "2e", -0.0035, 0.5311, 0.7603], ["W", "2e", 0.4993, 0.8922, 0.259], ["O", "2e", 0.1473, 0.315, 0.3557], ["O", "2e", 0.1499, 0.3408, 0.8891], ["O", "2e", 0.1904, 0.8223, 0.8424], ["O", "2e", 0.2263, 0.7789, 0.3702], ["O", "2e", 0.2819, 0.6307, 0.1352], ["O", "2e", 0.2881, 0.5972, 0.6556], ["O", "2e", 0.3328, 0.0869, 0.6073], ["O", "2e", 0.3758, 0.106, 0.1274]], "relaxed_in": "r²SCAN+U (U = 2.3 eV on Co and 3 eV on W)", "starting_structure": "a calculated one from the Materials Project"}, "values": {"spontaneous_polarisation_μC_per_cm2": null, "switching_barrier_upper_bound_meV_per_atom": null, "polar_well_depth_upper_bound_meV_per_atom": null, "ideal_switching_field_upper_bound_MV_per_cm": null}, "ground_state": {"method": "r²SCAN+U", "program": "dft", "energy_above_hull_meV_per_atom": 38, "magnetic_order": "antiferromagnetic", "kind_of_order_is_decided_in_this_method": false}, "notes_on_the_results": {"notes": ["Those differ slightly, which adds to the error of any difference between the runs, and can by itself fail a check.", "No polarisation or barrier is given. The reference is a non-polar structure halfway to the reversed crystal, but a point on the way to it couldn't be calculated. Each atom is taken straight to a nearby place of its kind in the reversed copy, so routes on which a group turns far, and most on which layers slide, aren't tried.", "Relaxed with its symmetry held, the reference has space group P2/m, and came out 159 meV per atom above the crystal.", "With its own axes and origin, it has a = 5.209 Å, b = 5.276 Å, c = 10.445 Å and beta = 90.59°, with Y at 1a (0, 0, 0), Y at 1h (0.5, 0.5, 0.5), Co at 1c (0, 0, 0.5), Co at 1e (0.5, 0.5, 0), W at 2m (0.4681, 0, 0.2517), W at 2n (0.032, 0.5, 0.7532), O at 2m (0.2982, 0, 0.409), O at 2m (0.3506, 0, 0.8949), O at 2n (0.1364, 0.5, 0.3992), O at 2n (0.1931, 0.5, 0.912), O at 4o (0.2241, 0.2436, 0.172) and O at 4o (0.3069, 0.2596, 0.6757).", "Another reference, in space group P2/m, lies 189 meV per atom above the crystal. It gives no polarisation, since its moments aren't the crystal's.", "The lowest reference did relax, but we give no depth for the polar well where a calculation on its route failed or is in doubt.", "With a U this crystal's electrons have several states, which weren't searched again in the reference. That could therefore lie lower, so its energy, the well's depth and the field aren't given as values. Where a reference slides back into the crystal, it is relaxed again from a symmetric filling of the orbitals, which can leave it tens of meV per atom too high.", "The remaining notes are on the crystal's structure and ground state.", "The crystal's relaxation moved far from the starting structure.", "The lowest calculated mixture of competing phases rests on the fitted energy of Co, with which that metal's compounds are usually off by 0.1 eV for each of its atoms, and seldom by over 0.3. Alloys and other metal-rich compounds of Co are left out in r²SCAN+U, and one of them might lower the mixture.", "The magnetic order is undecided, since the lowest states are too close to rank with confidence.", "The gap depends on the order: in r²SCAN+U and on the same k-points, another state, with a net moment of 2.0 μB per formula unit, has a gap that is 0.18 eV narrower."]}, "run_times": {"this_property": ["r²SCAN+U relaxation, 3 runs (48 atoms, spin-polarised): from 1.9 min (16 k-points, 13 steps) to 2.0 min (16 k-points, 14 steps) on 16 vCPUs (AMD EPYC), summing to 6.0 min.", "r²SCAN+U single point, 2 runs (48 atoms, spin-polarised): 1.7 min (64 k-points) and 1.9 min (80 k-points) on 16 vCPUs (AMD EPYC).", "r²SCAN+U single point with band energies, 6 runs (48 atoms, spin-polarised): from 2.2 min (64 k-points, bands at 15 k-points) to 3.7 min (64 k-points, bands at 47 k-points) on 16 vCPUs (AMD EPYC), summing to 17 min.", "r²SCAN+U single point with Berry-phase polarisation, 3 runs (48 atoms, 45 k-points, spin-polarised): 67 to 84 s each on 16 vCPUs (AMD EPYC), summing to 3.6 min.", "r²SCAN+U single point with Berry-phase polarisation, 3 runs (48 atoms, 45 k-points, spin-polarised): 9.9 to 12 min each on 16 vCPUs (AMD EPYC), summing to 34 min.", "r²SCAN+U single point with Berry-phase polarisation, with its SCF unconverged, 2 runs (48 atoms, 45 k-points, spin-polarised): 11 to 22 min each on 16 vCPUs (AMD EPYC).", "Together these used 26 vCPU-hours."]}}